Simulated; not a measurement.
{"formula": "V2WO8", "space_group": "Cm", "property": "point defect", "of": {"defect": "Mo on V's site", "site": ["V", "2a", 0.3792, 0, 0.2066]}, "method": {"name": "HSE06 supercell at one k-point, with the atoms held where r²SCAN left them after a search in PBEsol, and corrected for its size", "program": "VASP 6.6.1, with our DFT code for the band gap and the permittivities, and pydefect 0.10.1 for the correction"}, "notes": ["Charges from +1 to −1 were calculated, in a supercell of 99 atoms whose images lie 11.0 Å apart. There, at one mean-value k-point, away from Γ, VASP relaxed eleven defect structures with PBEsol, and then, with r²SCAN, the best at each charge that the defect held. A relaxation stops, often at its first step in the second functional, once it is predicted to gain under 4 meV more in the first or 8 meV in the second, and that gain is counted. One that runs out of steps may have up to 50 meV left. The size correction (after Kumagai and Oba) uses a static permittivity of 6 to 127 by axis. Of two sites it is on the one that is lowest at a charge of +1, by 0.00 eV in PBEsol. Its other charges were started only there, and on another site its levels may differ.", "Only the nearest neighbours are listed, so longer bonds may be left out.", "In such a compound of V and W, HSE06's gap may be too wide as well as too narrow, and the levels' depths err with it.", "The remaining notes are on the crystal's structure and ground state.", "The gap in r²SCAN is typically 20 to 30% too narrow, by our tests."], "caution": "Some of these results are doubtful; see the notes after them.", "values": {"host_band_gap_eV": 2.67, "stable_charges": [1, 0], "further_charges_may_be_stable": true, "transition_levels": [{"charges": "+1/0", "above_valence_band_eV": 2.4, "below_conduction_band_eV": 0.26}]}, "structure": {"cell": {"a": 18.967, "b": 3.665, "c": 4.107, "beta": 90.12}, "sites": [["V", "2a", 0, 0, 0], ["V", "2a", 0.3792, 0, 0.2066], ["W", "2a", 0.1899, 0, 0.0252], ["O", "2a", 0.0007, 0, 0.6158], ["O", "2a", 0.0908, 0, 0.0978], ["O", "2a", 0.1898, 0, 0.6052], ["O", "2a", 0.2884, 0, 0.1023], ["O", "2a", 0.3777, 0, 0.5907], ["O", "2a", 0.4806, 0, 0.0955], ["O", "2a", 0.6894, 0, 0.1147], ["O", "2a", 0.8981, 0, 0.112]], "relaxed_in": "r²SCAN", "starting_structure": "a calculated one from the Alexandria database"}, "ground_state": {"method": "r²SCAN", "program": "our DFT code", "energy_above_hull_meV_per_atom": 25, "magnetic_order": "none"}, "notes_on_the_results": {"notes": ["VASP then ran HSE06 on two of the defect's structures and on the perfect cell, with the atoms held. Those are the states that were stable in r²SCAN or might become so, with any other spin that lay lowest in PBEsol but that neither of the two could hold, and the hybrid hasn't tested any other charge. The valence-band top is the perfect cell's highest level, moved by r²SCAN's step from its k-point to the true top, and the gap of 2.7 eV is HSE06's by our DFT code. These values leave out spin–orbit coupling, which hardly changes the ground state's gap.", "As the Fermi level rises through the gap, the defect's charge goes from +1 to 0. (+1/0) lies 2.40 eV above the valence-band top and 0.26 eV below the conduction-band bottom. No negative state was found to be stable in the gap (but no starting structure put a second electron into the first one's distortion).", "Counting from the valence-band top, the study from r²SCAN's energies, in the same gap, has (+1/0) at 2.53 eV. That study's energy at a charge of 0 isn't plain r²SCAN's, whose self-interaction tends to spread a carrier. The trapped electron's energy is taken from its orbital, as calculated in the same structure without that carrier. Not all of that study's levels are settled.", "At a charge of +1, it has 5 O at 1.67 to 2.03 Å, where V had 5 O at 1.58 to 1.98 Å. At a charge of 0, with one unpaired electron and 51% of the atoms' spin on one V, it has 5 O at 1.68 to 2.04 Å, where V had 5 O at 1.58 to 1.98 Å.", "At a charge of 0, HSE06 leaves a force of 1.2 eV/Å, net of any in the perfect cell, on an atom, so that state might gain up to some tenths of an eV by relaxing.", "Where Mo has a partly filled d or f shell, its levels are less sure, since its structures and spins come from semilocal functionals, and a hybrid too can misplace such a shell. At a charge of −1 the extra electrons spread widely from each of the search's usual starting structures that settled in PBEsol, whose conduction band lies too low. So four distorted starting structures were relaxed again at a k-point where that band lies 0.37 eV higher. None gave a settled structure with those electrons localised in the gap. A DX centre isn't ruled out."], "on_the_method": {"known_error": "Twenty donors' levels were 0.13 eV from measured ones on average, but the eight deeper than 0.1 eV were 0.3 off and the worst 1.2."}}, "run_times": {"this_property": ["Our DFT code, r²SCAN single point (11 atoms, 60 k-points): 7 s on 4 vCPUs (AMD EPYC).", "Our DFT code, HSE06 single point with band energies (11 atoms, 64 k-points, bands at 5 k-points): 89 s on 16 vCPUs (AMD EPYC).", "Our DFT code, r²SCAN single point with band energies (11 atoms, 189 k-points, bands at 4 k-points): 16 s on 4 vCPUs (AMD EPYC).", "Our DFT code, r²SCAN DFPT Γ-point phonons, permittivity and Born charges with their ground state (11 atoms, 100 k-points, further k-points of its own for the field's response): 35 s on 16 vCPUs (AMD EPYC).", "Our DFT code, r²SCAN DFPT Γ-point phonons with their ground state (11 atoms, 432 k-points): 59 s on 16 vCPUs (AMD EPYC).", "pydefect, finite-size charge corrections, 17 runs: 2 to 4 s each on 4 vCPUs (Intel Xeon), summing to 46 s.", "Its runs, timed or not, include those on the perfect crystal, and the semilocal search for the defect's structures."]}}